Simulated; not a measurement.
{"formula": "PtCu7", "space_group": "Fm-3m", "property": "plasma frequency and Fermi velocity", "method": {"name": "r²SCAN", "program": "The DFT code and BoltzTraP2 26.3.1", "known_error": "In our tests on 28 metals, its plasma frequencies missed the measured ones by 13% in the median and were mostly too high, most of all in the magnets Fe and FeSn, at 1.7 and 2.6 times the measured."}, "notes": ["BoltzTraP2 interpolated the bands from 195 irreducible k-points. The sums over the Fermi surface are at 300 K, without spin–orbit coupling. The plasma frequency is Drude's, unscreened. All electrons are taken to have one mean free path λ, which isn't calculated. Correlations that make electrons heavier are left out."], "structure": {"cell": {"a": 7.275}, "sites": [["Pt", "4a", 0, 0, 0], ["Cu", "4b", 0.5, 0.5, 0.5], ["Cu", "24d", 0, 0.25, 0.25]], "relaxed_in": "r²SCAN", "starting_structure": "a calculated one from the Alexandria database"}, "values": {"plasma_frequency_eV": 6.2, "rms_fermi_velocity_1e5_m_per_s": 8.46, "resistivity_times_mean_free_path_1e-16_ohm_m2": 11.3}, "ground_state": {"method": "r²SCAN", "program": "dft", "energy_above_hull_meV_per_atom": 0, "magnetic_order": "none"}, "notes_on_the_results": {"notes": ["On their own k-mesh, these sums have 0.25 states per eV and atom at the Fermi level."]}, "run_times": {"this_property": ["r²SCAN single point with band energies, 3 runs (8 atoms, 8×8×8 k-mesh): from 9 s (bands at 35 k-points) to 16 s (bands at 195 k-points) on 4 vCPUs (AMD EPYC), summing to 36 s.", "r²SCAN single point with band energies, 2 runs (8 atoms, 8×8×8 k-mesh, bands at 320 k-points): 12 to 13 s each on 16 vCPUs (AMD EPYC).", "BoltzTraP2, band interpolation and Boltzmann transport, 3 runs (8 atoms): from 8 s (3 bands, 35 irreducible k-points) to 11 s (4 bands, 195 irreducible k-points) on 4 vCPUs (AMD EPYC), summing to 28 s.", "Together these used 11 vCPU-minutes."]}}